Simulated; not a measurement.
{"formula": "Zr3Te4", "space_group": "P6_3/m", "property": "relaxed structure and formation energy", "method": {"name": "r²SCAN+rVV10", "program": "dft", "known_error": "On compounds with a large volume per atom in our tests, it missed measured formation enthalpies by 0.06 eV per atom and volumes by 1.7% on average. Its competing phases and elements may have used one too. Put on one zero, their energies agreed within 0.13 meV per atom in nine of ten, but about one magnetic run in fifty ended in another state."}, "notes": ["A learned potential took the relaxation's first steps, and DFT finished it. No distortion of lower symmetry was looked for, except any that an order of spins or orbitals brings, so the crystal may be unstable against one.", "The values with spin–orbit coupling rest on a further run, with no atom moved. All the others leave it out.", "The hull is built from a list of measured and predicted phases of these elements, in the same method. Most of those were relaxed by a learned potential and then loosely by DFT, which in a few left the potential's cell as it was.", "In our tests the cohesive energies of 22 transition metals missed by 0.4 eV per atom on average, and a compound carries its elements' errors in proportion.", "The states at the Fermi level are averaged over about 0.1 eV.", "A label such as Te1 counts that element's sites, in the structure's order.", "The formation energy is relative to ω-Zr (lower in r²SCAN+rVV10 than its usual form) and trigonal Te."], "structure": {"cell": {"a": 11.056, "c": 3.973}, "sites": [["Zr", "6h", 0.4906, 0.1267, 0.25], ["Te", "2c", "1/3", "2/3", 0.25], ["Te", "6h", 0.3442, 0.2913, 0.25]], "relaxed_in": "r²SCAN+rVV10", "before_relaxation": {"source": "a guess, made by putting other elements into another crystal's structure, and relaxing or resizing it with learned potentials", "space_group": "P6_3/m", "cell": {"a": 11.109, "c": 4.015}, "sites": [["Zr", "6h", 0.4903, 0.1226, 0.25], ["Te", "2c", "1/3", "2/3", 0.25], ["Te", "6h", 0.3442, 0.2912, 0.25]]}}, "values": {"formation_energy_eV_per_atom": -1.077, "energy_above_hull_meV_per_atom": 1, "cohesive_energy_eV_per_atom": 5.07, "band_gap_eV": 0.0, "states_at_fermi_level_per_eV_per_atom": 0.29, "unenhanced_sommerfeld_coefficient_mJ_per_K2_per_mol_of_atoms": 0.68, "density_g_per_cm3": 6.19, "volume_Å3_per_atom": 30.04, "magnetic_order": "none", "formation_energy_with_spin_orbit_eV_per_atom": -1.069, "band_gap_with_spin_orbit_eV": 0.0, "states_at_fermi_level_with_spin_orbit_per_eV_per_atom": 0.29, "dimensions_of_bonding": 3, "is_polar": false, "nearest_neighbours_Å": {"Zr–Te": 2.89}, "neighbours": {"Zr": "6 Te at 2.89 to 2.98 Å and 4 Zr (2 at 3.52 and 2 at 3.70 Å) [ZrTe₆ octahedron, angles 83 to 105°]", "Te1": "6 Zr at 2.92 Å", "Te2": "4 Zr (2 at 2.89, 1 at 2.91 and 1 at 2.98 Å)"}, "lowest_mixture_of_other_formulas": [{"formula": "Zr5Te8", "space_group": "C2/m", "share_of_atoms": 0.619, "formation_energy_eV_per_atom": -1.08, "structure_is_by_analogy": true}, {"formula": "ZrTe", "space_group": "P-6m2", "share_of_atoms": 0.381, "formation_energy_eV_per_atom": -1.074, "structure_is_from": "the Materials Project"}], "energy_above_that_mixture_meV_per_atom": 1}, "notes_on_the_results": {"notes": ["Another structure of this formula, one built by analogy with a form of Ti₃Te₄, in space group C2/m, lies 13 meV per atom above the crystal.", "The relaxed crystal is itself among the listed phases, one built by analogy with a form of Hf₃Te₄.", "No lower state came from starting with parallel spins.", "It has no gap, as the valence and conduction bands overlap, by at least 0.56 eV.", "With spin–orbit coupling it has no gap, as the valence and conduction bands overlap by at least 0.51 eV. Without it there is none, as they overlap by at least 0.56 eV. The two overlaps come from different k-points, so a change in them needn't all be the coupling's."]}, "run_times": {"relaxation_and_ground_state": ["The learned potential PET-MAD, first guess at the structure, which DFT may not use (14 atoms): 13 s on 4 vCPUs (AMD EPYC).", "r²SCAN+rVV10 single point (14 atoms, 24 k-points, spin-polarised): 27 s on 4 vCPUs (AMD EPYC).", "r²SCAN+rVV10 single point, 4 runs (14 atoms): from 6 s (144 k-points, light settings) to 13 s (144 k-points, spin-polarised, light settings) on 16 vCPUs (AMD EPYC), summing to 38 s.", "r²SCAN+rVV10 relaxation (14 atoms, 144 k-points, 5 steps): 12 s on 16 vCPUs (AMD EPYC).", "r²SCAN+rVV10 single point with band energies, 4 runs (14 atoms, 160 k-points): from 10 s (bands at 11 k-points) to 30 s (bands at 266 k-points) on 16 vCPUs (AMD EPYC), summing to 66 s.", "r²SCAN+rVV10 single point with density of states (14 atoms, 72 k-points, 576-point k-mesh for the density of states): 14 s on 16 vCPUs (AMD EPYC).", "r²SCAN+rVV10+SOC single point with density of states (14 atoms, 72 k-points, 576-point k-mesh for the density of states): 43 s on 16 vCPUs (AMD EPYC).", "r²SCAN+rVV10+SOC single point with band energies (14 atoms, 72 k-points, bands at 12 k-points): 21 s on 16 vCPUs (AMD EPYC).", "Together these used 54 vCPU-minutes."]}}